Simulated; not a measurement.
{"formula": "MnTaO4", "space_group": "C2/m", "property": "electric field gradients and quadrupole couplings", "method": {"name": "r²SCAN+U (U = 1.7 eV on Mn)", "program": "dft", "known_error": "In our tests on 74 crystals, none a known magnet or with a U, 83 quadrupole couplings lay typically 10% from the measured ones, but small ones can be far off, and in four salts with nearly degenerate d orbitals Fe's Mössbauer splittings were mostly 1.6 to 3 times too large."}, "notes": ["The gradients are for atoms at rest. Vzz is the tensor's principal value of largest size. A coupling is the size of eQVzz/h, for the isotope's tabulated quadrupole moment Q (Stone, IAEA, INDC(NDS)-0833, 2021). A site's number counts its element's sites in the structure's order.", "Spin–orbit coupling is left out, which can move the gradients at and beside Ta. In our tests it moved some heavy elements' by next to nothing, and Bi's in Bi₂Se₃ by over half.", "The gradients are those of the magnetic state, whose order, uneven filling of the orbitals or slight distortion can give a site a gradient or an asymmetry that the structure's symmetry forbids. Where it makes a site's atoms differ, the largest is given. An NQR line leaves out the hyperfine field of that order, which would split it.", "The remaining notes are on the crystal's structure and ground state.", "In our tests on oxides, the gap in r²SCAN with a U missed measured ones by 0.5 eV on average, and was about as often too wide as too narrow.", "r²SCAN+U can choose the wrong magnetic order, or give one to a crystal that really has none."], "caution": "Some of these results are doubtful; see the notes after them.", "structure": {"cell": {"a": 13.091, "b": 3.828, "c": 6.505, "beta": 109.33}, "sites": [["Mn", "4i", 0.1972, 0, 0.3207], ["Ta", "4i", 0.1019, 0, 0.7234], ["O", "4i", 0.05, 0, 0.3623], ["O", "4i", 0.144, 0, 0.0217], ["O", "4i", 0.251, 0, 0.6372], ["O", "4i", 0.371, 0, 0.3021]], "relaxed_in": "r²SCAN+U (U = 1.7 eV on Mn)", "starting_structure": "a calculated one from the Alexandria database"}, "values": {"sites": {"Mn": {"Vzz_1e21_V_per_m2": 3.96, "asymmetry": 0.6, "Vzz_axis": "towards a neighbouring O", "isotope": "55Mn", "quadrupole_coupling_size_MHz": 31.6, "highest_NQR_line_MHz": 8.94}, "Ta": {"Vzz_1e21_V_per_m2": 15.6, "asymmetry": 0.76, "isotope": "181Ta", "quadrupole_coupling_size_MHz": 1192, "highest_NQR_line_MHz": 240}, "O1": {"Vzz_1e21_V_per_m2": 2.67, "asymmetry": 0.4, "isotope": "17O", "quadrupole_coupling_size_MHz": 1.65, "highest_NQR_line_MHz": 0.482}, "O2": {"Vzz_1e21_V_per_m2": 4.2, "asymmetry": 0.33, "isotope": "17O", "quadrupole_coupling_size_MHz": 2.6, "highest_NQR_line_MHz": 0.765}, "O3": {"Vzz_1e21_V_per_m2": -2.01, "asymmetry": 0.24, "isotope": "17O", "quadrupole_coupling_size_MHz": 1.25, "highest_NQR_line_MHz": 0.369}, "O4": {"Vzz_1e21_V_per_m2": 3.58, "asymmetry": 0.96, "isotope": "17O", "quadrupole_coupling_size_MHz": 2.21, "highest_NQR_line_MHz": 0.59}}}, "ground_state": {"method": "r²SCAN+U", "program": "dft", "energy_above_hull_meV_per_atom": 23, "magnetic_order": "antiferromagnetic"}, "notes_on_the_results": {"notes": ["By Löwdin's projections, Mn's d orbitals hold 5.00 electrons, and dxy + dx²−y² − (dxz + dyz)/2 − dz² is +0.41, with z along the axis of Vzz. These counts move charge from anions to cations, so they compare only between sites with like neighbours, and to about 0.03 electron. A positive imbalance makes Vzz more positive, but uneven p orbitals, which aren't counted, often outweigh it.", "Where the asymmetry is near 1, Vzz's sign and axis say little.", "The remaining notes are on the crystal's structure and ground state.", "The crystal lies 23 meV per atom above another structure of this formula, one from the Materials Project in space group P-1.", "The electrons with a U may settle in several states, and this is the lowest that a search found in this cell."]}, "run_times": {"this_property": ["r²SCAN+U single point with electric field gradients (12 atoms, 270 k-points, spin-polarised): 31 s on 16 vCPUs (AMD EPYC).", "r²SCAN+U single point (12 atoms, 270 k-points, spin-polarised): 37 s on 16 vCPUs (AMD EPYC).", "Together these used 18 vCPU-minutes."]}}